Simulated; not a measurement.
{"formula": "C13H5Cl4N2S", "space_group": "P-1", "property": "relaxed structure and formation energy", "method": {"name": "r²SCAN+rVV10", "program": "dft", "known_error": "On molecular and organic crystals with hydrogen in our tests, none with a Hubbard U, it put 14 formation energies 0.1 eV per atom below their measured enthalpies, and made volumes 5% too small, on average. Its competing phases and elements may have used any of our builds. Put on one zero, their energies agreed within 0.13 meV per atom in nine of ten, but about one magnetic run in fifty ended in another state."}, "notes": ["The formation energy leaves out zero-point energy, which matters with so much hydrogen.", "The cohesive energy is relative to free atoms, and not to free molecules.", "An organic compound can lie far above the hull and still keep, since its bonds change only over high barriers.", "The groups are judged by their atoms' distances, and leave out bonds to metals.", "A label such as C1 counts that element's sites, in the structure's order.", "The formation energy is relative to graphite, H₂ molecules, N₂ molecules, orthorhombic S₈ and Cl₂ molecules.", "Our list of phases has no other structure of this formula, so none was compared.", "r²SCAN+rVV10 can choose the wrong magnetic order, or give one to a crystal that really has none."], "caution": "Some of these results are doubtful; see the notes after them.", "values": {"formation_energy_eV_per_atom": 0.044, "energy_above_hull_meV_per_atom": 307, "cohesive_energy_eV_per_atom": 5.15, "band_gap_eV": 0.78, "gap_is_direct": false, "least_direct_gap_eV": 0.86, "density_g_per_cm3": 1.87, "volume_Å3_per_atom": 12.87, "magnetic_order": "antiferromagnetic", "kind_of_order_is_decided_in_this_method": true, "net_moment_μB_per_formula_unit": 0.0, "covalent_groups_of_non_metals_per_formula_unit": {"C13H5Cl4N2S": 1}, "dimensions_of_bonding": 0, "is_polar": false, "nearest_neighbours_Å": {"C–H": 1.08, "C–N": 1.33, "C–C": 1.39, "N–S": 1.61, "C–Cl": 1.71}, "neighbours": {"C1, C3, C5, C10 and C12": "1 H at 1.08 Å and 2 C at 1.39 to 1.40 Å (C–C–C 120°)", "C2, C4, C8 and C13": "2 C at 1.39 to 1.42 Å (119 to 121° apart) and 1 Cl at 1.71 to 1.72 Å", "C6": "1 N at 1.36 Å and 2 C at 1.42 Å", "C7": "3 C (2 at 1.40 and 1 at 1.48 Å)", "C9": "2 N at 1.33 and 1.34 Å (128° apart) and 1 C at 1.48 Å", "C11": "2 C at 1.39 and 1.42 Å (122° apart) and 1 S at 1.73 Å", "H1, H2, H3, H4 and H5": "1 C at 1.08 Å", "N1": "2 C at 1.33 and 1.36 Å (121° apart)", "N2": "1 C at 1.34 Å and 1 S at 1.61 Å (C–N–S 122°)", "S": "1 N at 1.61 Å and 1 C at 1.73 Å (N–S–C 105°)", "Cl1, Cl2, Cl3 and Cl4": "1 C at 1.71 to 1.72 Å"}, "lowest_mixture_of_other_formulas": [{"formula": "C", "share_of_atoms": 0.497}, {"formula": "NH4Cl", "space_group": "P-43m", "share_of_atoms": 0.3, "formation_energy_eV_per_atom": -0.706, "structure_is_from": "the Materials Project"}, {"formula": "C2Cl6", "space_group": "Pnma", "share_of_atoms": 0.093, "formation_energy_eV_per_atom": -0.301, "structure_is_from": "the Materials Project"}, {"formula": "S2Cl2", "space_group": "Fdd2", "share_of_atoms": 0.08, "formation_energy_eV_per_atom": -0.269, "structure_is_from": "the Materials Project"}, {"formula": "N2", "space_group": "P4_2/mnm", "share_of_atoms": 0.03, "formation_energy_eV_per_atom": -0.047, "structure_is_from": "the Materials Project"}], "energy_above_that_mixture_meV_per_atom": 307}, "structure": {"cell": {"a": 6.617, "b": 8.252, "c": 13.248, "alpha": 71.61, "beta": 84.69, "gamma": 69.69}, "sites": [["C", "2i", 0.1581, 0.3635, 0.1649], ["C", "2i", 0.1745, 0.0931, 0.6655], ["C", "2i", 0.1781, 0.2682, 0.2727], ["C", "2i", 0.1885, 0.0127, 0.7753], ["C", "2i", 0.2128, 0.2717, 0.0892], ["C", "2i", 0.2364, 0.9859, 0.5953], ["C", "2i", 0.2538, 0.0788, 0.3056], ["C", "2i", 0.2646, 0.8229, 0.8198], ["C", "2i", 0.2768, 0.9752, 0.42], ["C", "2i", 0.2879, 0.0829, 0.1216], ["C", "2i", 0.3117, 0.7951, 0.6425], ["C", "2i", 0.3082, 0.9871, 0.229], ["C", "2i", 0.3251, 0.7158, 0.7521], ["H", "2i", 0.1002, 0.5102, 0.1403], ["H", "2i", 0.1365, 0.3388, 0.3321], ["H", "2i", 0.1986, 0.3476, 0.0052], ["H", "2i", 0.3297, 0.0103, 0.063], ["H", "2i", 0.3657, 0.8402, 0.2553], ["N", "2i", 0.22, 0.0703, 0.489], ["N", "2i", 0.3537, 0.7953, 0.4406], ["S", "2i", 0.3898, 0.6582, 0.5603], ["Cl", "2i", 0.082, 0.3241, 0.6125], ["Cl", "2i", 0.1111, 0.1441, 0.8586], ["Cl", "2i", 0.2847, 0.7246, 0.9544], ["Cl", "2i", 0.4176, 0.4827, 0.8014]], "relaxed_in": "r²SCAN+rVV10", "before_relaxation": {"source": "a measured one from the Crystallography Open Database", "space_group": "P-1", "cell": {"a": 6.795, "b": 8.362, "c": 13.368, "alpha": 71.79, "beta": 83.33, "gamma": 68.63}, "sites": [["C", "2i", 0.1692, 0.349, 0.1681], ["C", "2i", 0.176, 0.0897, 0.6661], ["C", "2i", 0.1841, 0.2588, 0.2748], ["C", "2i", 0.1905, 0.0119, 0.7724], ["C", "2i", 0.2191, 0.256, 0.099], ["C", "2i", 0.2402, 0.9779, 0.5995], ["C", "2i", 0.2576, 0.073, 0.3091], ["C", "2i", 0.2596, 0.8278, 0.8179], ["C", "2i", 0.2812, 0.9682, 0.4252], ["C", "2i", 0.2857, 0.0731, 0.1326], ["C", "2i", 0.3088, 0.7909, 0.647], ["C", "2i", 0.3088, 0.9783, 0.2359], ["C", "2i", 0.3186, 0.718, 0.7547], ["H", "2i", 0.1238, 0.4764, 0.1446], ["H", "2i", 0.1437, 0.3248, 0.3247], ["H", "2i", 0.2083, 0.3168, 0.0257], ["H", "2i", 0.3171, 0.0096, 0.0816], ["H", "2i", 0.3587, 0.8508, 0.2574], ["N", "2i", 0.2217, 0.0672, 0.4892], ["N", "2i", 0.3461, 0.7922, 0.4451], ["S", "2i", 0.3852, 0.6516, 0.5666], ["Cl", "2i", 0.0864, 0.3184, 0.6108], ["Cl", "2i", 0.1115, 0.1502, 0.8526], ["Cl", "2i", 0.274, 0.7383, 0.9537], ["Cl", "2i", 0.4102, 0.4863, 0.8072]]}}, "measured": ["Measured at 173 K: a = 6.795 Å, b = 8.362 Å, c = 13.368 Å, α = 71.79°, β = 83.33° and γ = 68.63° (Journal of Organic Chemistry, 2004; COD 4021063). The relaxed volume is 4.2% smaller. In the measured cell, the relaxed fractional coordinates put every atom but H within 0.16 Å of its measured place, and every H within 0.31 Å. A measured place of H is often rough, above all where it was found with X-rays, which hardly see H and put it too near the atom that it is bonded to. One C atom's nearest N in the measured crystal lies at 1.43 Å, and in the relaxed one those two lie 1.36 Å apart. Either the calculation or the measurement may be at fault, since published coordinates are often much less sure than the cell."], "notes_on_the_results": {"notes": ["DFT reaches this structure both by itself and after a learned potential has taken the relaxation's first steps. No distortion of lower symmetry was looked for, except any that an order of spins or orbitals brings, so the crystal may be unstable against one.", "The hull is built from a list of measured and predicted phases of these elements, in the same method. Most of those were relaxed by a learned potential and then loosely by DFT, which in a few left the potential's cell as it was. Unlike the crystal, the competing phases and elements weren't searched for opposed orders of spins that no one atom holds, which could lower some of them.", "The strongest bonds, judged by their lengths, form separate C₁₃H₅N₂SCl₄ groups, and the shortest contact between those is H–H at 2.58 Å. Between atoms other than H it is C–C at 3.29 Å.", "Each spin is spread over several atoms or lies between them. The spin density's absolute value adds up to 1.34 μB per formula unit, and the moments within atomic spheres, without their signs, to 0.49. The state that counts as parallel spins has a net moment of 1.00 μB per formula unit, though part of that state's own spin density is opposed, so that its absolute value adds up to 1.33.", "The band gap is indirect, from the zone-boundary point k = (0, 0, 0.5) to the zone-boundary point k = (0.5, 0.5, 0). The least direct gap lies at the zone-boundary point k = (0.5, 0.5, 0). Here k is in the reciprocal axes of the conventional cell.", "Where a spin is spread over several atoms, as here, the gap in r²SCAN+rVV10 was typically about half of HSE06's in our tests."]}, "run_times": {"relaxation_and_ground_state": ["The learned potential PET-MAD, first guess at the structure, which DFT may not use (50 atoms): 24 s on 4 vCPUs (Intel Xeon).", "r²SCAN+rVV10 single point, 16 runs: from 7 s (50 atoms, 24 k-points, light settings) to 30 s (50 atoms, 24 k-points, spin-polarised, light settings) on 16 vCPUs, summing to 4.6 min.", "r²SCAN+rVV10 relaxation, 7 runs (50 atoms): from 15 s (36 k-points, 2 steps) to 84 s (32 k-points, spin-polarised, 10 steps) on 16 vCPUs (AMD EPYC), summing to 5.0 min.", "r²SCAN+rVV10 single point, 15 runs (spin-polarised, light settings): from 27 s (50 atoms, 12 k-points) to 7.2 min (100 atoms, 6 k-points) on 4 vCPUs (Intel Xeon), summing to 24 min.", "r²SCAN+rVV10 single point, 18 runs (spin-polarised): from 18 s (100 atoms, 9 k-points, light settings) to 3.9 min (50 atoms, 90 k-points) on 16 vCPUs (Intel Xeon), summing to 26 min.", "r²SCAN+rVV10 relaxation (50 atoms, 90 k-points, spin-polarised, 5 steps): 6.1 min on 16 vCPUs (Intel Xeon).", "r²SCAN+rVV10 single point with band energies, 2 runs (50 atoms, 90 k-points, spin-polarised): 3.2 min (bands at 102 k-points) and 7.9 min (bands at 29 k-points) on 16 vCPUs (Intel Xeon).", "Together these used 16 vCPU-hours."]}}